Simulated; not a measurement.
{"formula": "Ni4AlGe3", "space_group": "Cm", "property": "plasma frequency and Fermi velocity", "method": {"name": "r²SCAN", "program": "The DFT code and BoltzTraP2 26.3.1", "known_error": "In our tests on 28 metals, its plasma frequencies missed the measured ones by 13% in the median and were mostly too high, most of all in the magnets Fe and FeSn, at 1.7 and 2.6 times the measured."}, "notes": ["BoltzTraP2 interpolated the bands from 599 irreducible k-points. The sums over the Fermi surface are at 300 K, without spin–orbit coupling. The plasma frequency is Drude's, unscreened. All electrons are taken to have one mean free path λ, which isn't calculated. Correlations that make electrons heavier are left out."], "values": {"plasma_frequency_eV": 4.84, "rms_fermi_velocity_1e5_m_per_s": 5.1, "resistivity_times_mean_free_path_1e-16_ohm_m2": 11.4, "lowest_plasma_frequency_eV": 3.71, "highest_plasma_frequency_eV": 6.22, "resistivity_times_mean_free_path_along_best_axis_1e-16_ohm_m2": 7.79, "resistivity_times_mean_free_path_along_worst_axis_1e-16_ohm_m2": 17.4}, "structure": {"cell": {"a": 11.551, "b": 3.847, "c": 4.839, "beta": 102.06}, "sites": [["Ni", "2a", 0, 0, 0], ["Ni", "2a", 0.0015, 0, 0.5015], ["Ni", "2a", 0.2052, 0, 0.3347], ["Ni", "2a", 0.7913, 0, 0.6722], ["Al", "2a", 0.4224, 0, 0.6981], ["Ge", "2a", 0.1858, 0, 0.8296], ["Ge", "2a", 0.5668, 0, 0.2904], ["Ge", "2a", 0.8147, 0, 0.1807]], "relaxed_in": "r²SCAN", "starting_structure": "a calculated one, made by putting other elements into a structure from the Materials Project or the Crystallography Open Database and relaxing it with the learned potential PET-OMat"}, "ground_state": {"method": "r²SCAN", "program": "dft", "energy_above_hull_meV_per_atom": 51, "magnetic_order": "none"}, "notes_on_the_results": {"notes": ["The plasma frequency is 6.22 eV along b, 4.22 along c and 3.71 normal to the bc plane, with a root mean square of 4.84. On their own k-mesh, these sums have 0.45 states per eV and atom at the Fermi level.", "The resistivity times λ is 7.79 × 10⁻¹⁶ Ω m² along b, 13.0 at 4° from c and 17.4 at 4° from the normal to the bc plane, with a harmonic mean of 11.4."]}, "run_times": {"this_property": ["r²SCAN single point with band energies, 3 runs (8 atoms, 420 k-points): from 13 s (bands at 199 k-points) to 19 s (bands at 599 k-points) on 16 vCPUs (AMD EPYC), summing to 45 s.", "BoltzTraP2, band interpolation and Boltzmann transport, 2 runs (8 atoms, 6 bands): 7 s (199 irreducible k-points) and 7 s (599 irreducible k-points) on 4 vCPUs (AMD EPYC).", "Together these used 13 vCPU-minutes."]}}